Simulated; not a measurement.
{"formula": "C22H36CoN6O12", "space_group": "P-1", "property": "refractive index and optical absorption", "method": {"name": "r²SCAN+rVV10 by independent particles, moved to HSE06's gap, without excitons, local fields, phonons or spin–orbit coupling", "program": "dft", "known_error": "We have no test on magnets, and in our tests on 54 other crystals with direct gaps over 1.2 eV, it missed the refractive index measured below the gap by 3% on average."}, "notes": ["The onsets share the error of HSE06's gap. In our tests on 44 magnetic insulators of 3d metals, HSE06 missed the measured gap, mostly an edge of absorption, by 0.7 eV on average, and was usually too wide.", "Coordinates of k are in the reciprocal axes of the conventional cell.", "The remaining notes are on the crystal's structure and ground state.", "Without a U, the gap in r²SCAN+rVV10 of a compound with moments on an open d shell can be several times too narrow.", "r²SCAN+rVV10 can choose the wrong magnetic order, or give one to a crystal that really has none."], "caution": "Some of these results are doubtful; see the notes after them.", "structure": {"cell": {"a": 7.074, "b": 9.198, "c": 10.976, "alpha": 75.36, "beta": 84.54, "gamma": 68.43}, "sites": [["N", "2i", 0.1409, 0.7531, 0.0466], ["N", "2i", 0.3094, 0.493, 0.1051], ["N", "2i", 0.3815, 0.0171, 0.6297], ["H", "2i", 0.0097, 0.6431, 0.3414], ["H", "2i", 0.0736, 0.5986, 0.7761], ["H", "2i", 0.0641, 0.0929, 0.6303], ["H", "2i", 0.101, 0.5648, 0.5645], ["H", "2i", 0.198, 0.7174, 0.4947], ["H", "2i", 0.18, 0.1067, 0.4783], ["H", "2i", 0.1934, 0.9156, 0.5773], ["H", "2i", 0.2051, 0.4549, 0.3661], ["H", "2i", 0.2565, 0.7789, 0.2558], ["H", "2i", 0.3105, 0.1019, 0.9383], ["H", "2i", 0.3239, 0.2415, 0.6705], ["H", "2i", 0.3609, 0.515, 0.5296], ["H", "2i", 0.3926, 0.9134, 0.9551], ["H", "2i", 0.4032, 0.3842, 0.1622], ["H", "2i", 0.3798, 0.115, 0.2509], ["H", "2i", 0.4265, 0.2224, 0.5176], ["H", "2i", 0.4578, 0.5899, 0.2819], ["H", "2i", 0.4172, 0.8758, 0.3469], ["Co", "1a", 0, 0, 0], ["C", "2i", 0.0143, 0.7877, 0.8409], ["C", "2i", 0.1299, 0.6828, 0.9527], ["C", "2i", 0.1704, 0.5812, 0.366], ["C", "2i", 0.1936, 0.0345, 0.575], ["C", "2i", 0.2097, 0.5954, 0.4955], ["C", "2i", 0.2348, 0.5188, 0.9884], ["C", "2i", 0.251, 0.6352, 0.1378], ["C", "2i", 0.2641, 0.3893, 0.924], ["C", "2i", 0.2952, 0.651, 0.2618], ["C", "2i", 0.4302, 0.1601, 0.6168], ["C", "2i", 0.4875, 0.8804, 0.7081], ["O", "2i", 0.0077, 0.2751, 0.248], ["O", "2i", 0.0632, 0.0656, 0.165], ["O", "2i", 0.1832, 0.4306, 0.8165], ["O", "2i", 0.2774, 0.0115, 0.9242], ["O", "2i", 0.3638, 0.2473, 0.9803], ["O", "2i", 0.446, 0.7561, 0.7327]], "relaxed_in": "r²SCAN+rVV10", "starting_structure": "a measured one from the Crystallography Open Database"}, "values": {"refractive_index_at_long_wavelengths": 1.63, "electronic_permittivity": 2.65, "refractive_index_at_589_nm": 1.65, "refractive_index_at_589_nm_by_polarisation": {"at 29° from a": 1.5, "at 25° from c": 1.67, "at 37° from b": 1.76}, "birefringence_at_long_wavelengths": 0.244, "birefringence_at_589_nm": 0.264, "abbe_number": 45, "onset_of_direct_absorption_at_1_per_μm_eV": 4.32, "onset_above_band_gap_eV": 0.37, "onset_of_direct_absorption_at_10_per_μm_eV": 5.56, "direct_absorption_at_589_nm_per_μm": 0, "efficiency_of_an_ideal_solar_cell_0.5_μm_thick_by_direct_absorption_percent": 0.0}, "ground_state": {"method": "r²SCAN+rVV10", "program": "dft", "energy_above_hull_meV_per_atom": 123, "magnetic_order": "ferromagnetic", "kind_of_order_is_decided_in_this_method": false}, "notes_on_the_results": {"notes": ["Every transition is moved up by 2.12 eV, which makes the least direct gap 4.07 eV, as in HSE06. The band gap in HSE06 is 3.95 eV, and without a phonon or the flip of a spin nothing is absorbed between the two.", "The transition across r²SCAN+rVV10's least direct gap, at the zone-boundary point k = (0, 0.5, 0), is forbidden or nearly so: its Kane energy 2|p|²/m is under 0.01 eV. The first transition at that point whose mean Kane energy is 1 eV or more lies 1.85 eV higher.", "Some polarisation reaches 1 per μm at 4.31 eV, but from 4.77 to 5.49 eV none does, and only at 5.82 eV do they all. The first polarisation lies at 25° from b and the last at 20° from c, 66° apart. In between, the strongest absorption falls back to 0.00 per μm, at 5.19 eV.", "Up to 11 eV, the mean ε₂, smoothed by 0.1 eV, has peaks of 0.16 at 4.4 eV, 1.5 at 6.0 eV, 3.4 at 7.6 eV and 1.5 at 10.1 eV.", "The shift exceeds the gap that it corrects, so the strength of the absorption near the edge is uncertain. Where that absorption is strong, the index is uncertain too, even at long wavelengths. In a magnet one shift for all transitions is crude, and those within an ion's own shell, which colour many such crystals, are missing.", "A weaker band lies below the main absorption, and the onset at 1 per μm may be either's.", "The remaining notes are on the crystal's structure and ground state.", "Its volume ends 8% smaller than in the measured structure from which it began. The calculation leaves out thermal and zero-point expansion.", "The magnetic order is undecided, since the lowest states are too close to rank with confidence. The spins lie 7.1 Å or more apart and hardly couple, so they would be paramagnetic at all but the lowest temperatures."]}, "run_times": {"this_property": ["HSE06 single point with band energies (77 atoms, 18 k-points, bands at 6 k-points, spin-polarised): 95 s on 32 vCPUs (AMD EPYC).", "r²SCAN+rVV10 single point with independent-particle optics (77 atoms, 72 k-points, 296 bands, k·p interpolation between the k-points, spin-polarised): 4.6 min on 16 vCPUs (AMD EPYC).", "r²SCAN+rVV10 single point with independent-particle optics (77 atoms, 72 k-points, 1 k-point for the optics, 101 empty bands, spin-polarised): 4.8 min on 16 vCPUs (Intel Xeon).", "Together these used 3.3 vCPU-hours."]}}